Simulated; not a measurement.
{"series": "O on As's site in different crystals, at a charge of −1, as a scatterer of heat", "what_changes": "the host, in order of its own conductivity", "about": "These values are gathered from the members' own records, and the series may have further members that aren't given here. A pair of members is compared in the methods that have both. The methods disagree on it if two put it in opposite orders, each by more than any stated margin, and it's otherwise too close to tell if one is within that margin. Signs are counted likewise. A percentage is null where the mean size is within the margin. Agreement between methods doesn't show that they're right.", "quantities": [{"quantity": "the thermal resistivity that 1e20 defects per cm³ add at 300 K, in m K/kW", "methods_and_checks": ["Each value is from VASP's force constants in that method, our T-matrix for one defect, and phono3py's Boltzmann equation, with our own sum over the three lowest branches. HSE06 and PBEsol take part of their force constants from r²SCAN, so the three aren't independent. Scattering by free carriers is left out, and for dopants that give them the measured added resistivity is typically four times r²SCAN's. For other impurities r²SCAN's is typically off by a factor of 1.6, either way. Both missed our pass mark of 1.5. Defects nearly always lower the conductivity, so the tally of signs says little here."], "members": [{"member": "GaAs", "note": "It's rough in r²SCAN and PBEsol, for a reason that its own record gives. In r²SCAN the guest has moved 0.8 Å off the site of the As that it replaces, so it isn't a plain substitution.", "r²SCAN": 42.4, "HSE06": 39.1, "PBEsol": 53.3}, {"member": "AlAs", "note": "In r²SCAN the guest has moved 0.9 Å off the site of the As that it replaces, so it isn't a plain substitution.", "r²SCAN": 22.0, "HSE06": 23.6, "PBEsol": 22.3}, {"member": "BAs", "note": "In r²SCAN the guest has moved 0.8 Å off the site of the As that it replaces, so it isn't a plain substitution.", "r²SCAN": 8.72, "HSE06": 8.26, "PBEsol": 8.66}], "agreement": {"all methods": {"on_each_member's_sign": {"agree": 3, "disagree": 0}, "on_each_pair's_order": {"agree": 3, "disagree": 0}}, "HSE06 against r²SCAN": {"on_each_member's_sign": {"agree": 3, "disagree": 0}, "on_each_pair's_order": {"agree": 3, "disagree": 0}, "mean_difference": -0.72, "mean_absolute_difference_as_percent_of_the_mean_size": 7.3, "mean_absolute_difference_in_changes_between_members_as_percent_of_their_mean_size": 14.5}, "PBEsol against r²SCAN": {"on_each_member's_sign": {"agree": 3, "disagree": 0}, "on_each_pair's_order": {"agree": 3, "disagree": 0}, "mean_difference": 3.71, "mean_absolute_difference_as_percent_of_the_mean_size": 15.4, "mean_absolute_difference_in_changes_between_members_as_percent_of_their_mean_size": 32.5}}}, {"quantity": "the fall in the conductivity, as a mean over directions, at 300 K with 1e20 defects per cm³, in per cent", "methods_and_checks": ["Each value is from VASP's force constants in that method, our T-matrix for one defect, and phono3py's Boltzmann equation, with our own sum over the three lowest branches. HSE06 and PBEsol take part of their force constants from r²SCAN, so the three aren't independent. Scattering by free carriers is left out, and for dopants that give them the measured added resistivity is typically four times r²SCAN's. For other impurities r²SCAN's is typically off by a factor of 1.6, either way. Both missed our pass mark of 1.5. Defects nearly always lower the conductivity, so the tally of signs says little here."], "members": [{"member": "GaAs", "note": "It's rough in r²SCAN and PBEsol, for a reason that its own record gives. In r²SCAN the guest has moved 0.8 Å off the site of the As that it replaces, so it isn't a plain substitution.", "r²SCAN": 64.7, "HSE06": 64.7, "PBEsol": 66.3}, {"member": "AlAs", "note": "In r²SCAN the guest has moved 0.9 Å off the site of the As that it replaces, so it isn't a plain substitution.", "r²SCAN": 68.7, "HSE06": 70.2, "PBEsol": 61.1}, {"member": "BAs", "note": "In r²SCAN the guest has moved 0.8 Å off the site of the As that it replaces, so it isn't a plain substitution.", "r²SCAN": 92.7, "HSE06": 93.0, "PBEsol": 91.5}], "agreement": {"margin": 1.0, "all methods": {"on_each_member's_sign": {"agree": 3, "disagree": 0}, "on_each_pair's_order": {"agree": 2, "disagree": 1}}, "HSE06 against r²SCAN": {"on_each_member's_sign": {"agree": 3, "disagree": 0}, "on_each_pair's_order": {"agree": 3, "disagree": 0}, "mean_difference": 0.6, "mean_absolute_difference_as_percent_of_the_mean_size": 0.8, "mean_absolute_difference_in_changes_between_members_as_percent_of_their_mean_size": 5.4}, "PBEsol against r²SCAN": {"on_each_member's_sign": {"agree": 3, "disagree": 0}, "on_each_pair's_order": {"agree": 2, "disagree": 1}, "mean_difference": -2.4, "mean_absolute_difference_as_percent_of_the_mean_size": 4.6, "mean_absolute_difference_in_changes_between_members_as_percent_of_their_mean_size": 32.9}}}, {"quantity": "the guest's mean stiffness against being moved alone, as a change in per cent from that of the atom that it replaces", "methods_and_checks": ["Each value is from VASP's force constants in that method, our T-matrix for one defect, and phono3py's Boltzmann equation, with our own sum over the three lowest branches. HSE06 and PBEsol take part of their force constants from r²SCAN, so the three aren't independent. Scattering by free carriers is left out, and for dopants that give them the measured added resistivity is typically four times r²SCAN's. For other impurities r²SCAN's is typically off by a factor of 1.6, either way. Both missed our pass mark of 1.5."], "members": [{"member": "GaAs", "note": "It's rough in r²SCAN and PBEsol, for a reason that its own record gives. In r²SCAN the guest has moved 0.8 Å off the site of the As that it replaces, so it isn't a plain substitution.", "r²SCAN": -19.0, "HSE06": -19.0, "PBEsol": -19.0}, {"member": "AlAs", "note": "In r²SCAN the guest has moved 0.9 Å off the site of the As that it replaces, so it isn't a plain substitution.", "r²SCAN": -8.0, "HSE06": -11.0, "PBEsol": -10.0}, {"member": "BAs", "note": "In r²SCAN the guest has moved 0.8 Å off the site of the As that it replaces, so it isn't a plain substitution.", "r²SCAN": -10.0, "HSE06": -10.0, "PBEsol": -10.0}], "agreement": {"margin": 2.0, "all methods": {"on_each_member's_sign": {"agree": 3, "disagree": 0}, "on_each_pair's_order": {"agree": 2, "disagree": 0, "too_close_to_tell": 1}}, "HSE06 against r²SCAN": {"on_each_member's_sign": {"agree": 3, "disagree": 0}, "on_each_pair's_order": {"agree": 2, "disagree": 0, "too_close_to_tell": 1}, "mean_difference": -1.0, "mean_absolute_difference_as_percent_of_the_mean_size": 8.1, "mean_absolute_difference_in_changes_between_members_as_percent_of_their_mean_size": 27.3}, "PBEsol against r²SCAN": {"on_each_member's_sign": {"agree": 3, "disagree": 0}, "on_each_pair's_order": {"agree": 2, "disagree": 0, "too_close_to_tell": 1}, "mean_difference": -0.667, "mean_absolute_difference_as_percent_of_the_mean_size": 5.4, "mean_absolute_difference_in_changes_between_members_as_percent_of_their_mean_size": 18.2}}}]}